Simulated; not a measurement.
{"formula": "BaCrS2", "space_group": "P4/nmm", "property": "quasiparticle band gap", "method": {"name": "G₀W₀ from HSE06, without phonons or spin–orbit coupling, but for the values that name the coupling", "program": "VASP 6.6.1", "known_error": "In our tests on 15 magnetic insulators of 3d metals, G₀W₀ from HSE06 was within 0.45 eV of the measured gap, mostly an optical one, in five of divalent manganese, and 0.8 to 1.8 eV too wide in the others, but in one more, which r²SCAN leaves nearly without a gap, it was 1.1 eV too narrow."}, "notes": ["Whether the gap is direct is judged in the zone of the magnetic cell, which is twice as large as the crystal's primitive cell and folds its bands.", "HSE06 can open a false gap in a magnetic chalcogenide, pnictide or intermetallic compound of V, Cr, Fe, Co or Ni that is really a metal, or make a real gap far too wide: in one of our tests three times the measured one.", "VASP gives the quasiparticle levels, in the ground state's magnetic order, and our own scripts extrapolate them in k-points and basis and interpolate them between k-points.", "The remaining notes are on the crystal's structure and ground state.", "r²SCAN can give a metal moments that are too large, or that the real one lacks, and can choose the wrong order.", "r²SCAN puts the magnetic metals Cr, Fe and Co too low in energy beside many of their compounds, so this crystal's energy above the hull may be too high."], "caution": "The crystal's structure or ground state is in some doubt; see the notes after the results.", "values": {"band_gap_eV": 1.45, "gap_type": "indirect, but nearly direct", "least_direct_gap_eV": 1.47, "numerical_error_eV": 0.17, "band_gap_with_spin_orbit_eV": 1.41, "band_gap_in_HSE06_eV": 1.17, "quasiparticle_weight_at_valence_top": 0.76, "quasiparticle_weight_at_conduction_bottom": 0.74}, "structure": {"origin_choice": 2, "cell": {"a": 4.615, "c": 9.147}, "sites": [["Ba", "2c", 0.25, 0.25, 0.3114], ["Cr", "2c", 0.25, 0.25, 0.9158], ["S", "2a", 0.75, 0.25, 0], ["S", "2c", 0.25, 0.25, 0.6512]], "relaxed_in": "r²SCAN", "starting_structure": "a measured one from the Crystallography Open Database"}, "ground_state": {"method": "r²SCAN", "program": "our DFT code", "energy_above_hull_meV_per_atom": 14, "band_gap_eV": 0.0, "magnetic_order": "antiferromagnetic", "kind_of_order_is_decided_in_this_method": false}, "notes_on_the_results": {"notes": ["By their charge within the atoms' spheres, the states at the top are 45% Cr d and 26% S p, and those at the bottom 55% Cr d. In these runs HSE06's own gap is 1.17 eV. The electrons' permittivity ε∞, in the RPA on HSE06's orbitals, is 5.5 on the finest mesh, and 5.9 on the one before. The quasiparticles' weights Z are 0.76 at the top and 0.74 at the bottom.", "Convergence: meshes of 4 and 16 k-points, with the screening and the empty bands cut off at 100 eV, put the two edge states 1.36 eV apart. Extrapolating the mesh changes that by 0.00 eV, and extrapolating the basis by +0.10 eV. These steps are numerical, and only their sum is G₀W₀'s gap. The basis's effect was found by G₀W₀ from r²SCAN+U on a coarse mesh, in the chemical cell with parallel spins, with cutoffs of up to 400 eV, and carried to these states by a fit on their orbitals. The gap's numerical error is about ±0.17 eV, mostly from the basis.", "With spin–orbit coupling and the spins along c, the gap is 1.41 eV. The shifts are those of like states in self-consistent r²SCAN+U, at the edges' k-points and others near them in energy. That run has a U of 4 eV, starts from the collinear filling of the d orbitals, and tries no other.", "The remaining notes are on the crystal's structure and ground state.", "The crystal's relaxation began in space group Pmmn with 8 atoms in the primitive cell, and ended within 0.03 Å of the higher symmetry of space group P4/nmm.", "The magnetic order is undecided, since the lowest states are too close to rank with confidence.", "The Cr ions lie on a symmetry axis and, by a rough count from the net moment, may have their d level partly filled, and no run started from a Jahn–Teller distortion that alternates from ion to ion. So r²SCAN could have missed a gap that needs such a distortion, or an order of the orbitals or charges.", "The ground state's bands, in r²SCAN, touch or overlap only slightly, and that functional can close a real gap."]}, "run_times": {"this_property": ["Our DFT code, r²SCAN single point with band energies (16 atoms, 256 k-points, bands at 1 k-point, spin-polarised): 14 s on 16 vCPUs (AMD EPYC).", "Our DFT code, HSE06 single point with band energies (16 atoms, 36 k-points, bands at 6 k-points, spin-polarised): 44 s on 16 vCPUs (AMD EPYC)."]}}